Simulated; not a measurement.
{"formula": "Sc2Rh12P7", "space_group": "P-6", "property": "relaxed structure and formation energy", "method": {"name": "r²SCAN", "program": "dft", "known_error": "On compounds other than oxides and halides in our tests, it missed measured formation enthalpies by 0.06 eV per atom and volumes by 1.6% on average. Its competing phases and elements may have used any of our builds. Put on one zero, their energies agreed within 0.13 meV per atom in nine of ten, but about one magnetic run in fifty ended in another state."}, "notes": ["A learned potential took the relaxation's first steps, and DFT finished it. No distortion of lower symmetry was looked for, except any that an order of spins or orbitals brings, so the crystal may be unstable against one.", "The hull is built from a list of measured and predicted phases of these elements, in the same method. Most of those were relaxed by a learned potential and then loosely by DFT, which in a few left the potential's cell as it was.", "In our tests the cohesive energies of 22 transition metals missed by 0.4 eV per atom on average, and a compound carries its elements' errors in proportion.", "The states at the Fermi level are averaged over about 0.1 eV.", "A label such as Sc1 counts that element's sites, in the structure's order.", "The formation energy is relative to hcp Sc (ferromagnetic in r²SCAN, unlike the real metal; the moments lower that metal by about 40 meV per Sc atom), fcc Rh and black P (measured enthalpies usually start from red P or else from white P, which lies higher).", "Our list of phases has no other structure of this formula, so none was compared."], "structure": {"cell": {"a": 9.546, "c": 3.744}, "sites": [["Sc", "1a", 0, 0, 0], ["Sc", "1d", "1/3", "2/3", 0.5], ["Rh", "3j", 0.1213, 0.4054, 0], ["Rh", "3j", 0.3974, 0.219, 0], ["Rh", "3k", 0.0481, 0.7896, 0.5], ["Rh", "3k", 0.5176, 0.0695, 0.5], ["P", "1e", "2/3", "1/3", 0], ["P", "3j", 0.0761, 0.619, 0], ["P", "3k", 0.2601, 0.0459, 0.5]], "relaxed_in": "r²SCAN", "before_relaxation": {"source": "a guess, made by putting other elements into another crystal's structure, and relaxing or resizing it with learned potentials", "space_group": "P-6", "cell": {"a": 9.519, "c": 3.763}, "sites": [["Sc", "1a", 0, 0, 0], ["Sc", "1d", "1/3", "2/3", 0.5], ["Rh", "3j", 0.1196, 0.4045, 0], ["Rh", "3j", 0.3959, 0.2185, 0], ["Rh", "3k", 0.0509, 0.7871, 0.5], ["Rh", "3k", 0.5169, 0.0735, 0.5], ["P", "1e", "2/3", "1/3", 0], ["P", "3j", 0.0762, 0.6184, 0], ["P", "3k", 0.2591, 0.0478, 0.5]]}}, "values": {"formation_energy_eV_per_atom": -0.964, "energy_above_hull_meV_per_atom": 38, "cohesive_energy_eV_per_atom": 5.58, "band_gap_eV": 0.0, "states_at_fermi_level_per_eV_per_atom": 0.59, "unenhanced_sommerfeld_coefficient_mJ_per_K2_per_mol_of_atoms": 1.39, "density_g_per_cm3": 8.67, "volume_Å3_per_atom": 14.07, "magnetic_order": "none", "dimensions_of_bonding": 3, "is_polar": false, "nearest_neighbours_Å": {"Rh–P": 2.23, "Sc–P": 2.94, "Sc–Rh": 2.94}, "neighbours": {"Sc1": "12 Rh (6 at 2.94, 3 at 3.29 and 3 at 3.44 Å) and 6 P at 2.96 Å [ScP₆ trigonal prism]", "Sc2": "6 P at 2.94 Å and 9 Rh (6 at 2.96 and 3 at 3.33 Å) [ScP₆ trigonal prism]", "Rh1": "4 P (1 at 2.27, 1 at 2.28 and 2 at 2.54 Å), 5 Rh (2 at 2.72, 2 at 2.78 and 1 at 2.87 Å) and 3 Sc (2 at 2.96 and 1 at 3.44 Å) [RhP₄ tetrahedron, uneven bonds, angles 95 to 119°]", "Rh2": "4 P (1 at 2.23, 1 at 2.36 and 2 at 2.41 Å), 7 Rh at 2.74 to 2.91 Å and 1 Sc at 3.29 Å [RhP₄ tetrahedron, angles 98 to 116°]", "Rh3": "4 P (1 at 2.27, 1 at 2.30 and 2 at 2.58 Å, the nearest two 121° apart), 5 Rh (2 at 2.72, 2 at 2.74 and 1 at 2.87 Å) and 2 Sc at 2.94 Å [RhP₄ tetrahedron, uneven bonds, angles 93 to 121°]", "Rh4": "5 P (1 at 2.35, 2 at 2.41 and 2 at 2.88 Å), 7 Rh at 2.78 to 2.91 Å and 1 Sc at 3.33 Å", "P1": "9 Rh (3 at 2.23 and 6 at 2.88 Å)", "P2 and P3": "7 Rh at 2.27 to 2.58 Å and 2 Sc at 2.94 to 2.96 Å"}, "shortest_distances_of_other_pairs_Å": {"Sc–Sc": 3.74}, "lowest_mixture_of_other_formulas": [{"formula": "Rh2P", "space_group": "Fm-3m", "share_of_atoms": 0.714, "formation_energy_eV_per_atom": -0.844, "structure_is_from": "the Materials Project"}, {"formula": "ScRhP", "space_group": "Pnma", "share_of_atoms": 0.286, "formation_energy_eV_per_atom": -1.396, "structure_is_by_analogy": true}], "energy_above_that_mixture_meV_per_atom": 38}, "notes_on_the_results": {"notes": ["Through its 6 P, each Sc shares faces with 2 Sc, edges with 12 Rh, and corners with 18 Rh. Through their 4 P, Rh1 and Rh3 each share edges with 3 Sc and 5 Rh, and corners with 2 Sc and 14 Rh (Rh–P–Rh 93 to 145°). Through its 4 P, Rh2 shares edges with 1 Sc and 7 Rh, and corners with 4 Sc and 12 Rh (Rh–P–Rh 102 to 145°). Through its 5 P, Rh4 shares edges with 1 Sc and 11 Rh, and corners with 4 Sc and 12 Rh (Rh–P–Rh 115 to 141°).", "The relaxed crystal is itself among the listed phases, one built by analogy with a form of Sc₂Co₁₂P₇.", "No lower state came from starting with parallel or opposed spins."]}, "run_times": {"relaxation_and_ground_state": ["The learned potential PET-MAD, first guess at the structure, which DFT may not use (21 atoms): 16 s on 4 vCPUs (AMD EPYC).", "r²SCAN single point, 2 runs (21 atoms): 30 s (160 k-points, light settings) and 72 s (54 k-points, spin-polarised) on 4 vCPUs (Intel Xeon).", "r²SCAN single point, 9 runs: from 10 s (21 atoms, 160 k-points, spin-polarised, light settings) to 29 s (42 atoms, 80 k-points, spin-polarised, light settings) on 16 vCPUs (AMD EPYC), summing to 2.4 min.", "r²SCAN relaxation (21 atoms, 160 k-points, 5 steps): 33 s on 16 vCPUs (Intel Xeon).", "r²SCAN single point with band energies (21 atoms, 176 k-points, bands at 118 k-points): 18 s on 16 vCPUs (AMD EPYC).", "Together these used 60 vCPU-minutes."]}}